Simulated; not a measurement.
{"formula": "Mg2MnAl3S8", "space_group": "R-3m", "property": "magnetic ground state among collinear orders", "method": {"name": "r²SCAN", "program": "dft", "known_error": "On metals of V to Ni other than oxides and halides in our tests, it told rightly whether a magnet has a net moment or is an antiferromagnet in 82 of 96, made strong magnets' net moments 14% too large on average, and gave moments to 13 of 22 that have no magnetic order. Its competing phases and elements may have used any of our builds. Put on one zero, their energies agreed within 0.13 meV per atom in nine of ten, but about one magnetic run in fifty ended in another state."}, "notes": ["The moments are spins alone, and a site's is that within a sphere whose radius is about 0.4 of its atom's shortest bond.", "The polarisation is averaged over about 0.1 eV.", "Without a U, r²SCAN can turn an insulating sulfide or selenide with moments into a metal, as r²SCAN did GaV₄S₈ in our tests, though most such metals had no gap in HSE06 either.", "r²SCAN can give a metal moments that are too large, or that the real one lacks, and can choose the wrong order."], "caution": "Some of these results are doubtful; see the notes after them.", "values": {"magnetic_order": "ferromagnetic", "kind_of_order_is_decided_in_this_method": true, "net_moment_μB_per_formula_unit": 4.0, "magnetisation_T": 0.18, "site_moments_μB": {"Mn": 3.82}, "spin_polarisation_at_fermi_level_percent": 100, "whole_band_gap_of_the_insulating_spin_eV": 2.49, "list_of_orders": [{"order": "parallel spins", "energy_meV_per_magnetic_atom": 0}, {"order": "spins opposed in 1/3 of the Mn–Mn pairs at 7.20 Å and 1/6 at 7.23 Å", "energy_meV_per_magnetic_atom": 19.7}, {"order": "spins opposed in 2/3 of the Mn–Mn pairs at 7.20 Å and 1/3 at 7.23 Å", "energy_meV_per_magnetic_atom": 36}, {"order": "spins opposed in none of the Mn–Mn pairs at 7.20 Å and all at 7.23 Å", "energy_meV_per_magnetic_atom": 98}]}, "structure": {"cell": {"a": 7.204, "c": 17.741}, "sites": [["Mg", "6c", 0, 0, 0.3749], ["Mn", "3a", 0, 0, 0], ["Al", "9d", 0.5, 0, 0.5], ["S", "6c", 0, 0, 0.2385], ["S", "18h", 0.1519, 0.8481, 0.0892]], "relaxed_in": "r²SCAN", "starting_structure": "a calculated one from the Materials Project"}, "ground_state": {"method": "r²SCAN", "program": "dft", "energy_above_hull_meV_per_atom": 31}, "notes_on_the_results": {"notes": ["By their coarse meshes of k-points, the list's energies can be several meV off.", "This is the lowest state found from five collinear starts. The list's distances and energies, per Mn, are from rougher runs with fewer k-points, on the structure relaxed from parallel spins. With the two compared states relaxed and with the full k-points, the best other state (spins opposed in 2/3 of the pairs at 7.20 Å and 1/3 at 7.23 Å) lies 14.6 meV per Mn higher. The list leaves out further states, from +100 up.", "The best other state, which lay at +36 meV per Mn in the rougher runs, has relaxed into a structure that differs from the ground state's by a strain of up to 2.2% and shifts of up to 0.09 Å. A start with parallel spins that is relaxed from there reaches no clearly lower form.", "The Mn ions lie on a symmetry axis and, by a rough count from the net moment, may have their d level partly filled, and no run started from a Jahn–Teller distortion that alternates from ion to ion. So r²SCAN could have missed a gap that needs such a distortion, or an order of the orbitals or charges.", "The ground state's Fermi level lies about 0.4 eV below a gap of about 0.9 eV, with 1 hole between them for every 14 atoms. It is a half-metal, with its gap in the minority spin."]}}